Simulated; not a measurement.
{"material": "AuCu₃ on BP(110)", "family": "metallic compounds on III–V and II–VI semiconductors", "design": {"semiconductor": "BP", "face": "(110)", "contact": "AuCu3"}, "name": "AuCu₃ on BP(110)", "semiconductor": "BP", "semiconductor_face": "(110)", "contact": "AuCu3", "contact_structure": "relaxed from COD 9013496", "contact_space_group": "Pm-3m", "spin": "none, so any magnetic order is left out", "terminating_element": null, "segregated_element": null, "method": "Periodic cells of alternating semiconductor and contact, each with two interfaces and its own orientation of the contact, which takes the strain. The learned potential PET-MAD chose each cell's endings and arrangement. Our DFT code then relaxed all but the semiconductor's middle in r²SCAN (PAW, 480 eV). A barrier joins r²SCAN's Fermi level to the bulk's HSE06 band edges through the electrostatic potential in that middle, with spin–orbit coupling in the valence edge. It and the interface energy are means of the cell's two interfaces. The interface energy is against the bulk semiconductor and the strained contact, whose strain energy is the learned potential's, at the chemical potentials given, which are in the middle of any range that is left free, and against the pure element for any added atoms. That with no reservoir has each cell at the potentials that favour it least, of those that the two crystals allow. A relaxation has settled once its forces are under 0.12 eV/Å and the next step promises under 0.03 eV, or once they are under 0.35 eV/Å and two steps have gained under 0.03 eV.", "check_against_measurements": {"summary": "This method failed its comparison with measurements on such contacts. Against 47 published barriers of cleanly laid contacts on III–V crystals, nearly all pure metals and two on an antimony-covered face, it was 0.30 eV off (root mean square), and 0.19 eV too low on average. The difference between two contacts on one crystal was 0.22 eV off, which is worse than the 0.17 eV of predicting none, though the difference between two semiconductors under one metal did beat that. These compounds, the ordered alloys and interface energies are unchecked. So these values are this method's, and aren't known to be a real contact's.", "properties": {}}, "notes": ["every interface is clean and at 0 K; the search lets the outer 3 to 4 Å of each crystal mix, which for a reactive metal can take up most or all of the contact, as that may be only 11 Å thick", "the search is short and can miss the lowest arrangement, and the barriers have no image lowering or band bending", "the k-mesh is shifted to leave out the zone's centre, so states at a band's very edge aren't sampled; a negative barrier means that the Fermi level lies in the band, and its size is rough", "VASP supplied the band edges' small steps from the k-mesh to the true extrema, and the spin–orbit shift"], "caution": "Some of these results are doubtful; see the notes after them.", "electron_barrier_eV": 1.22, "hole_barrier_eV": 0.73, "hse06_band_gap_eV": 1.95, "interface_energy_J_per_m2": 1.84, "interface_energy_with_no_reservoir_J_per_m2": 2.01, "values_are": "means over the cells", "cells_without_a_result": 0, "barrier_standard_error_eV": 0.1, "barrier_standard_error_is": "from the 0.14 eV by which such a contact's cells usually scatter", "chemical_potentials_against_the_elements_eV": {"B": -0.48, "P": -0.48, "Au": -0.08, "Cu": -0.03}, "cells": [{"contact_face": "(110)", "contact_strains_percent": [-0.9, -0.9], "area_angstrom2": 58.1, "formula": "Au15B47Cu48P48", "electron_barrier_eV": 1.29, "hole_barrier_eV": 0.66, "interface_energy_J_per_m2": 1.92, "rough_electron_barriers_at_the_semiconductors_upper_and_lower_faces_from_the_field_in_its_middle_eV": [1.35, 1.23], "k_mesh": [4, 4, 1], "largest_force_eV_per_angstrom": 0.053, "relaxation_settled": true, "thickest_mixed_layer_angstrom": 0.0, "contact_atoms": 63, "contact_atoms_over_3.6_angstrom_from_the_semiconductors": 43, "structure_from_the_learned_potential": {"lattice_angstrom": [[6.409, 0.0, 0.0], [0.0, 9.064, 0.0], [2.956, -3.714, 33.493]], "species": ["Cu", "Cu", "Cu", "Cu", "Cu", "Cu", "Cu", "Au", "Cu", "Au", "Au", "Cu", "Cu", "Cu", "Cu", "Cu", "Cu", "Cu", "Cu", "P", "P", "B", "B", "P", "P", "B", "P", "B", "P", "P", "B", "B", "P", "B", "B", "P", "B", "P", "B", "P", "B", "P", "B", "P", "B", "P", "B", "P", "B", "P", "B", "P", "B", "P", "B", "P", "B", "P", "B", "P", "B", "P", "B", "P", "B", "P", "B", "P", "B", "P", "B", "P", "B", "P", "B", "P", "B", "P", "B", "P", "B", "P", "B", "P", "B", "P", "B", "P", "B", "P", "B", "P", "B", "P", "B", "P", "B", "P", "B", "B", "P", "B", "P", "B", "P", "P", "B", "P", "B", "P", "B", "B", "P", "P", "Cu", "Cu", "Cu", "Au", "Au", "Cu", "Cu", "Au", "Cu", "Cu", "Cu", "Cu", "Cu", "Cu", "Au", "Cu", "Cu", "Au", "Au", "Cu", "Cu", "Cu", "Cu", "Cu", "Cu", "Cu", "Cu", "Cu", "Cu", "Au", "Au", "Au", "Cu", "Cu", "Cu", "Cu", "Cu", "Cu", "Cu", "Cu", "Cu", "Au", "Au", "Au"], "cartesian_positions_angstrom": [[5.951, 2.175, -13.181], [5.93, 6.69, -13.181], [1.673, 8.244, -13.166], [1.686, 3.708, -13.149], [3.8, 5.186, -13.105], [3.835, 0.701, -13.106], [1.666, 6.017, -11.847], [3.794, 7.489, -11.856], [5.957, 8.92, -11.838], [5.954, 4.407, -11.804], [1.668, 1.448, -11.812], [3.783, 2.95, -11.776], [5.801, 1.956, -10.643], [5.979, 6.66, -10.614], [1.744, 3.957, -10.519], [1.582, 8.214, -10.497], [3.887, 5.326, -10.352], [3.766, 0.695, -10.314], [1.716, 1.949, -9.208], [3.37, 3.608, -8.926], [6.38, 3.44, -8.944], [4.758, 2.256, -8.859], [4.799, 6.794, -8.809], [3.267, 7.995, -8.81], [6.412, 7.943, -8.772], [1.628, 6.984, -8.615], [1.625, 5.636, -7.263], [0.006, 4.527, -7.259], [4.79, 1.17, -7.229], [4.82, 5.673, -7.225], [3.227, 4.538, -7.206], [6.385, 0.051, -7.179], [1.602, 1.105, -7.177], [3.213, 0.017, -7.155], [4.816, 6.789, -5.6], [3.208, 3.402, -5.615], [4.81, 2.279, -5.611], [3.214, 7.918, -5.597], [1.6, 6.793, -5.621], [0.004, 3.406, -5.628], [1.604, 2.27, -5.614], [-0.01, 7.93, -5.609], [0.0, 0.0, -4.006], [4.807, 5.665, -4.006], [0.0, 4.532, -4.006], [4.807, 1.133, -4.006], [3.205, 0.0, -4.006], [1.602, 5.665, -4.006], [3.205, 4.532, -4.006], [1.602, 1.133, -4.006], [1.602, 2.266, -2.403], [0.0, 7.931, -2.403], [1.602, 6.798, -2.403], [0.0, 3.399, -2.403], [4.807, 2.266, -2.403], [3.205, 7.931, -2.403], [4.807, 6.798, -2.403], [3.205, 3.399, -2.403], [3.205, 4.532, -0.801], [1.602, 1.133, -0.801], [3.205, 9.064, -0.801], [1.602, 5.665, -0.801], [6.409, 4.532, -0.801], [4.807, 1.133, -0.801], [6.409, 9.064, -0.801], [4.807, 5.665, -0.801], [4.807, 6.798, 0.801], [3.205, 3.399, 0.801], [4.807, 2.266, 0.801], [3.205, 7.931, 0.801], [1.602, 6.798, 0.801], [0.0, 3.399, 0.801], [1.602, 2.266, 0.801], [0.0, 7.931, 0.801], [0.0, 0.0, 2.403], [4.807, 5.665, 2.403], [0.0, 4.532, 2.403], [4.807, 1.133, 2.403], [3.205, 0.0, 2.403], [1.602, 5.665, 2.403], [3.205, 4.532, 2.403], [1.602, 1.133, 2.403], [1.602, 2.266, 4.006], [0.0, 7.931, 4.006], [1.602, 6.798, 4.006], [0.0, 3.399, 4.006], [4.807, 2.266, 4.006], [3.205, 7.931, 4.006], [4.807, 6.798, 4.006], [3.205, 3.399, 4.006], [3.208, 4.537, 5.606], [1.596, 1.131, 5.61], [3.208, 0.002, 5.611], [1.595, 5.661, 5.606], [-0.008, 4.526, 5.616], [4.808, 1.136, 5.623], [-0.008, -0.003, 5.619], [4.809, 5.665, 5.613], [1.591, 2.306, 7.173], [1.59, 6.823, 7.174], [3.212, 7.896, 7.214], [4.811, 6.786, 7.222], [3.212, 3.382, 7.226], [4.808, 2.252, 7.241], [6.395, 3.4, 7.251], [6.397, 7.932, 7.248], [3.178, 0.036, 8.701], [1.601, 1.115, 8.731], [3.184, 4.588, 8.733], [1.592, 5.668, 8.762], [6.402, 4.578, 8.813], [6.403, 0.038, 8.814], [4.794, 5.641, 8.839], [4.788, 1.11, 8.894], [2.574, 2.953, 9.88], [2.132, 7.477, 9.985], [0.122, 8.543, 10.868], [0.281, 3.726, 10.872], [4.615, 6.87, 10.905], [4.69, 2.155, 10.937], [2.572, 5.164, 10.921], [2.481, 0.66, 11.132], [0.374, 6.048, 12.209], [4.651, 4.518, 12.277], [2.466, 2.989, 12.365], [0.37, 1.548, 12.405], [4.606, 9.011, 12.431], [2.55, 7.505, 12.436], [0.367, 8.275, 13.613], [0.334, 3.8, 13.601], [4.677, 6.731, 13.61], [4.627, 2.264, 13.635], [2.495, 5.252, 13.62], [2.487, 0.746, 13.716], [4.645, 9.047, 15.013], [0.346, 1.484, 15.008], [0.374, 6.023, 14.972], [2.495, 7.521, 15.01], [2.484, 3.006, 15.0], [4.622, 4.512, 14.982], [4.626, 2.25, 16.308], [0.362, 8.287, 16.316], [2.493, 5.268, 16.308], [2.495, 0.734, 16.345], [4.641, 6.772, 16.308], [0.351, 3.763, 16.314], [2.501, 7.531, 17.664], [4.631, 9.035, 17.668], [4.629, 4.514, 17.655], [0.358, 6.026, 17.663], [0.361, 1.496, 17.673], [2.485, 3.001, 17.664], [2.492, 0.733, 19.022], [4.64, 6.774, 18.994], [0.349, 3.77, 18.994], [0.356, 8.289, 18.997], [2.493, 5.264, 18.979], [4.636, 2.247, 18.973]]}, "structure_relaxed_in_r2scan": {"lattice_angstrom": [[6.409, 0.0, 0.0], [0.0, 9.064, 0.0], [2.95, -3.722, 33.518]], "species": ["Cu", "Cu", "Cu", "Cu", "Cu", "Cu", "Cu", "Au", "Cu", "Au", "Au", "Cu", "Cu", "Cu", "Cu", "Cu", "Cu", "Cu", "Cu", "P", "P", "B", "B", "P", "P", "B", "P", "B", "P", "P", "B", "B", "P", "B", "B", "P", "B", "P", "B", "P", "B", "P", "B", "P", "B", "P", "B", "P", "B", "P", "B", "P", "B", "P", "B", "P", "B", "P", "B", "P", "B", "P", "B", "P", "B", "P", "B", "P", "B", "P", "B", "P", "B", "P", "B", "P", "B", "P", "B", "P", "B", "P", "B", "P", "B", "P", "B", "P", "B", "P", "B", "P", "B", "P", "B", "P", "B", "P", "B", "B", "P", "B", "P", "B", "P", "P", "B", "P", "B", "P", "B", "B", "P", "P", "Cu", "Cu", "Cu", "Au", "Au", "Cu", "Cu", "Au", "Cu", "Cu", "Cu", "Cu", "Cu", "Cu", "Au", "Cu", "Cu", "Au", "Au", "Cu", "Cu", "Cu", "Cu", "Cu", "Cu", "Cu", "Cu", "Cu", "Cu", "Au", "Au", "Au", "Cu", "Cu", "Cu", "Cu", "Cu", "Cu", "Cu", "Cu", "Cu", "Au", "Au", "Au"], "cartesian_positions_angstrom": [[5.94, 2.182, -13.188], [5.938, 6.712, -13.202], [1.668, 8.247, -13.19], [1.695, 3.715, -13.151], [3.791, 5.188, -13.127], [3.83, 0.712, -13.132], [1.666, 6.017, -11.874], [3.795, 7.503, -11.888], [5.96, 8.934, -11.875], [5.946, 4.42, -11.846], [1.664, 1.45, -11.827], [3.778, 2.956, -11.786], [5.823, 1.956, -10.643], [5.975, 6.682, -10.634], [1.694, 3.994, -10.489], [1.589, 8.205, -10.521], [3.884, 5.35, -10.365], [3.767, 0.699, -10.335], [1.735, 1.971, -9.216], [3.382, 3.633, -8.934], [6.392, 3.411, -8.909], [4.748, 2.274, -8.875], [4.786, 6.791, -8.807], [3.27, 8.008, -8.791], [6.406, 7.932, -8.775], [1.636, 6.974, -8.617], [1.623, 5.632, -7.253], [0.004, 4.511, -7.253], [4.785, 1.183, -7.232], [4.814, 5.666, -7.227], [3.22, 4.524, -7.205], [6.382, 0.057, -7.187], [1.602, 1.118, -7.183], [3.212, 0.022, -7.147], [4.815, 6.783, -5.605], [3.204, 3.399, -5.611], [4.808, 2.278, -5.606], [3.214, 7.92, -5.598], [1.599, 6.796, -5.624], [0.001, 3.404, -5.618], [1.599, 2.271, -5.609], [-0.011, 7.931, -5.617], [0.0, 0.0, -4.006], [4.807, 5.665, -4.006], [0.0, 4.532, -4.006], [4.807, 1.133, -4.006], [3.205, 0.0, -4.006], [1.602, 5.665, -4.006], [3.205, 4.532, -4.006], [1.602, 1.133, -4.006], [1.602, 2.266, -2.403], [0.0, 7.931, -2.403], [1.602, 6.798, -2.403], [0.0, 3.399, -2.403], [4.807, 2.266, -2.403], [3.205, 7.931, -2.403], [4.807, 6.798, -2.403], [3.205, 3.399, -2.403], [3.205, 4.532, -0.801], [1.602, 1.133, -0.801], [3.205, 9.064, -0.801], [1.602, 5.665, -0.801], [6.409, 4.532, -0.801], [4.807, 1.133, -0.801], [6.409, 9.064, -0.801], [4.807, 5.665, -0.801], [4.807, 6.798, 0.801], [3.205, 3.399, 0.801], [4.807, 2.266, 0.801], [3.205, 7.931, 0.801], [1.602, 6.798, 0.801], [0.0, 3.399, 0.801], [1.602, 2.266, 0.801], [0.0, 7.931, 0.801], [0.0, 0.0, 2.403], [4.807, 5.665, 2.403], [0.0, 4.532, 2.403], [4.807, 1.133, 2.403], [3.205, 0.0, 2.403], [1.602, 5.665, 2.403], [3.205, 4.532, 2.403], [1.602, 1.133, 2.403], [1.602, 2.266, 4.006], [0.0, 7.931, 4.006], [1.602, 6.798, 4.006], [0.0, 3.399, 4.006], [4.807, 2.266, 4.006], [3.205, 7.931, 4.006], [4.807, 6.798, 4.006], [3.205, 3.399, 4.006], [3.214, 4.537, 5.603], [1.598, 1.131, 5.609], [3.212, 0.007, 5.607], [1.598, 5.659, 5.599], [-0.004, 4.526, 5.619], [4.811, 1.14, 5.625], [-0.007, 0.0, 5.619], [4.814, 5.666, 5.616], [1.603, 2.311, 7.172], [1.596, 6.823, 7.159], [3.214, 7.901, 7.199], [4.814, 6.792, 7.225], [3.218, 3.398, 7.214], [4.811, 2.264, 7.24], [6.404, 3.407, 7.258], [6.406, 7.935, 7.244], [3.19, 0.025, 8.709], [1.623, 1.13, 8.749], [3.186, 4.575, 8.757], [1.606, 5.683, 8.751], [6.416, 4.592, 8.822], [6.427, 0.048, 8.806], [4.796, 5.644, 8.836], [4.798, 1.108, 8.88], [2.601, 2.95, 9.926], [2.155, 7.481, 9.991], [0.114, 8.538, 10.864], [0.272, 3.72, 10.854], [4.612, 6.864, 10.891], [4.699, 2.109, 10.941], [2.538, 5.174, 10.954], [2.459, 0.665, 11.14], [0.37, 6.042, 12.215], [4.626, 4.514, 12.254], [2.452, 2.994, 12.39], [0.364, 1.548, 12.42], [4.595, 9.017, 12.425], [2.539, 7.501, 12.432], [0.356, 8.277, 13.614], [0.324, 3.802, 13.603], [4.668, 6.734, 13.592], [4.622, 2.265, 13.625], [2.488, 5.259, 13.635], [2.481, 0.748, 13.72], [4.635, 9.05, 15.018], [0.344, 1.486, 15.016], [0.361, 6.029, 14.974], [2.488, 7.534, 15.01], [2.481, 3.009, 15.007], [4.617, 4.515, 14.978], [4.624, 2.248, 16.281], [0.358, 8.287, 16.315], [2.483, 5.276, 16.301], [2.49, 0.741, 16.345], [4.628, 6.772, 16.287], [0.34, 3.769, 16.304], [2.505, 7.541, 17.688], [4.625, 9.028, 17.684], [4.625, 4.521, 17.671], [0.344, 6.024, 17.672], [0.358, 1.499, 17.679], [2.476, 3.003, 17.685], [2.492, 0.73, 19.006], [4.631, 6.775, 18.99], [0.342, 3.765, 18.978], [0.348, 8.29, 18.998], [2.489, 5.27, 18.969], [4.63, 2.244, 18.957]]}}, {"contact_face": "(110)", "contact_strains_percent": [5.1, 5.1], "area_angstrom2": 43.6, "formula": "Au10B36Cu31P39", "electron_barrier_eV": 1.16, "hole_barrier_eV": 0.79, "interface_energy_J_per_m2": 1.75, "k_mesh": [6, 4, 1], "largest_force_eV_per_angstrom": 0.052, "relaxation_settled": true, "thickest_mixed_layer_angstrom": 0.0, "contact_atoms": 41, "contact_atoms_over_3.6_angstrom_from_the_semiconductors": 25, "structure_from_the_learned_potential": {"lattice_angstrom": [[3.205, 4.532, 0.0], [-6.409, 4.532, 0.0], [3.052, -0.354, 33.543]], "species": ["Cu", "Cu", "Cu", "Cu", "Au", "Au", "Cu", "Cu", "Cu", "Cu", "P", "P", "P", "B", "B", "P", "B", "P", "B", "P", "B", "P", "B", "P", "B", "B", "P", "B", "P", "B", "P", "B", "P", "B", "P", "B", "P", "B", "P", "B", "P", "B", "P", "B", "P", "B", "P", "B", "P", "B", "P", "B", "P", "B", "P", "B", "P", "B", "P", "B", "P", "B", "P", "B", "P", "B", "P", "B", "P", "B", "P", "B", "P", "B", "P", "P", "B", "B", "B", "P", "P", "B", "P", "P", "P", "Cu", "Cu", "Cu", "Au", "Cu", "Au", "Cu", "Cu", "Cu", "Cu", "Cu", "Cu", "Cu", "Au", "Au", "Cu", "Cu", "Cu", "Cu", "Cu", "Cu", "Au", "Au", "Cu", "Cu", "Cu", "Cu", "Cu", "Cu", "Au", "Au"], "cartesian_positions_angstrom": [[-4.593, 6.728, -13.802], [-1.504, 4.576, -13.798], [-3.164, 8.879, -13.733], [0.071, 6.711, -13.684], [0.755, 4.188, -12.451], [-2.288, 6.804, -12.4], [-4.006, 4.479, -12.379], [-0.001, 1.76, -12.121], [-1.948, 3.307, -11.719], [-3.319, 8.777, -10.878], [-1.716, 1.38, -10.509], [-4.75, 5.677, -10.509], [-1.65, 5.677, -10.386], [-0.008, 4.682, -10.392], [-3.191, 4.534, -10.354], [0.022, 3.438, -8.866], [1.595, 2.267, -8.85], [-3.199, 7.901, -8.815], [-1.58, 2.314, -8.793], [-3.218, 3.394, -8.801], [-1.608, 6.8, -8.77], [-4.814, 5.665, -7.233], [-0.004, -0.003, -7.23], [-1.589, 1.147, -7.223], [0.02, 4.538, -7.223], [-3.212, 4.538, -7.205], [-1.596, 5.655, -7.198], [-1.601, 6.797, -5.603], [-3.206, 3.399, -5.609], [1.602, 2.265, -5.618], [-3.204, 7.932, -5.617], [-1.597, 2.269, -5.611], [0.007, 3.402, -5.618], [-3.205, 4.532, -4.006], [-1.602, 5.665, -4.006], [0.0, 0.0, -4.006], [-4.807, 5.665, -4.006], [0.0, 4.532, -4.006], [-1.602, 1.133, -4.006], [-1.602, 6.798, -2.403], [-3.205, 3.399, -2.403], [1.602, 2.266, -2.403], [-3.205, 7.931, -2.403], [-1.602, 2.266, -2.403], [0.0, 3.399, -2.403], [-3.205, 4.532, -0.801], [-1.602, 5.665, -0.801], [0.0, 0.0, -0.801], [-4.807, 5.665, -0.801], [0.0, 4.532, -0.801], [-1.602, 1.133, -0.801], [-1.602, 6.798, 0.801], [-3.205, 3.399, 0.801], [1.602, 2.266, 0.801], [-3.205, 7.931, 0.801], [-1.602, 2.266, 0.801], [0.0, 3.399, 0.801], [-3.205, 4.532, 2.403], [-1.602, 5.665, 2.403], [0.0, 0.0, 2.403], [-4.807, 5.665, 2.403], [0.0, 4.532, 2.403], [-1.602, 1.133, 2.403], [-1.602, 6.798, 4.006], [-3.205, 3.399, 4.006], [1.602, 2.266, 4.006], [-3.205, 7.931, 4.006], [-1.602, 2.266, 4.006], [0.0, 3.399, 4.006], [-3.205, 4.528, 5.639], [-1.616, 5.668, 5.639], [0.003, 0.0, 5.611], [-4.803, 5.666, 5.62], [-0.017, 4.548, 5.574], [-1.607, 1.117, 5.598], [-0.033, 3.36, 7.101], [-1.582, 6.853, 7.168], [-1.621, 2.247, 7.185], [1.619, 2.298, 7.207], [-3.183, 7.931, 7.252], [-3.2, 3.39, 7.279], [-6.371, 4.588, 8.792], [-1.522, 1.185, 8.839], [-4.9, 5.836, 8.89], [-0.177, 4.602, 8.901], [-1.653, 6.318, 9.286], [-3.332, 4.221, 9.397], [0.528, 2.865, 10.255], [-2.538, 8.405, 10.821], [-3.815, 6.16, 10.881], [-2.356, 2.072, 10.928], [-1.207, 4.452, 10.908], [1.565, 4.13, 12.206], [-3.333, 4.081, 12.239], [-1.594, 6.445, 12.263], [-0.066, 1.661, 12.322], [-5.656, 4.066, 13.44], [-2.472, 1.822, 13.462], [-4.065, 6.356, 13.476], [-0.822, 4.061, 13.429], [-3.24, 4.095, 14.759], [-1.66, 6.323, 14.759], [-0.034, 1.838, 14.81], [1.558, 4.092, 14.74], [-4.065, 6.356, 16.088], [-0.848, 4.078, 16.007], [-5.651, 4.079, 16.012], [-2.45, 1.818, 16.022], [-1.682, 6.334, 17.266], [-3.252, 4.117, 17.288], [1.552, 4.048, 17.26], [-0.031, 1.806, 17.336], [-5.668, 4.105, 18.566], [-2.45, 1.852, 18.566], [-4.06, 6.343, 18.735], [-0.843, 4.087, 18.575]]}, "structure_relaxed_in_r2scan": {"lattice_angstrom": [[3.205, 4.532, 0.0], [-6.409, 4.532, 0.0], [3.045, -0.39, 33.532]], "species": ["Cu", "Cu", "Cu", "Cu", "Au", "Au", "Cu", "Cu", "Cu", "Cu", "P", "P", "P", "B", "B", "P", "B", "P", "B", "P", "B", "P", "B", "P", "B", "B", "P", "B", "P", "B", "P", "B", "P", "B", "P", "B", "P", "B", "P", "B", "P", "B", "P", "B", "P", "B", "P", "B", "P", "B", "P", "B", "P", "B", "P", "B", "P", "B", "P", "B", "P", "B", "P", "B", "P", "B", "P", "B", "P", "B", "P", "B", "P", "B", "P", "P", "B", "B", "B", "P", "P", "B", "P", "P", "P", "Cu", "Cu", "Cu", "Au", "Cu", "Au", "Cu", "Cu", "Cu", "Cu", "Cu", "Cu", "Cu", "Au", "Au", "Cu", "Cu", "Cu", "Cu", "Cu", "Cu", "Au", "Au", "Cu", "Cu", "Cu", "Cu", "Cu", "Cu", "Au", "Au"], "cartesian_positions_angstrom": [[-4.557, 6.742, -13.788], [-1.484, 4.626, -13.81], [-3.168, 8.89, -13.731], [0.079, 6.741, -13.696], [0.766, 4.164, -12.43], [-2.256, 6.811, -12.399], [-3.988, 4.515, -12.397], [0.044, 1.758, -12.101], [-1.909, 3.329, -11.758], [-3.364, 8.787, -10.883], [-1.755, 1.4, -10.519], [-4.789, 5.596, -10.438], [-1.668, 5.685, -10.393], [-0.028, 4.682, -10.391], [-3.188, 4.516, -10.36], [0.018, 3.443, -8.853], [1.586, 2.255, -8.849], [-3.197, 7.9, -8.822], [-1.576, 2.31, -8.776], [-3.216, 3.385, -8.788], [-1.606, 6.797, -8.767], [-4.816, 5.657, -7.218], [-0.006, -0.007, -7.228], [-1.586, 1.142, -7.213], [0.016, 4.54, -7.215], [-3.214, 4.535, -7.2], [-1.598, 5.652, -7.199], [-1.603, 6.795, -5.603], [-3.205, 3.396, -5.604], [1.598, 2.264, -5.613], [-3.206, 7.927, -5.614], [-1.596, 2.268, -5.606], [0.006, 3.403, -5.612], [-3.205, 4.532, -4.006], [-1.602, 5.665, -4.006], [0.0, 0.0, -4.006], [-4.807, 5.665, -4.006], [0.0, 4.532, -4.006], [-1.602, 1.133, -4.006], [-1.602, 6.798, -2.403], [-3.205, 3.399, -2.403], [1.602, 2.266, -2.403], [-3.205, 7.931, -2.403], [-1.602, 2.266, -2.403], [0.0, 3.399, -2.403], [-3.205, 4.532, -0.801], [-1.602, 5.665, -0.801], [0.0, 0.0, -0.801], [-4.807, 5.665, -0.801], [0.0, 4.532, -0.801], [-1.602, 1.133, -0.801], [-1.602, 6.798, 0.801], [-3.205, 3.399, 0.801], [1.602, 2.266, 0.801], [-3.205, 7.931, 0.801], [-1.602, 2.266, 0.801], [0.0, 3.399, 0.801], [-3.205, 4.532, 2.403], [-1.602, 5.665, 2.403], [0.0, 0.0, 2.403], [-4.807, 5.665, 2.403], [0.0, 4.532, 2.403], [-1.602, 1.133, 2.403], [-1.602, 6.798, 4.006], [-3.205, 3.399, 4.006], [1.602, 2.266, 4.006], [-3.205, 7.931, 4.006], [-1.602, 2.266, 4.006], [0.0, 3.399, 4.006], [-3.204, 4.534, 5.628], [-1.615, 5.661, 5.628], [0.004, 0.009, 5.6], [-4.797, 5.672, 5.617], [-0.019, 4.547, 5.571], [-1.605, 1.114, 5.595], [-0.04, 3.358, 7.093], [-1.581, 6.858, 7.146], [-1.621, 2.236, 7.177], [1.628, 2.319, 7.196], [-3.177, 7.956, 7.229], [-3.198, 3.386, 7.267], [-6.352, 4.59, 8.8], [-1.528, 1.177, 8.844], [-4.911, 5.873, 8.884], [-0.187, 4.595, 8.888], [-1.646, 6.33, 9.249], [-3.311, 4.263, 9.364], [0.526, 2.893, 10.287], [-2.525, 8.362, 10.792], [-3.849, 6.15, 10.888], [-2.347, 2.103, 10.914], [-1.21, 4.48, 10.907], [1.578, 4.131, 12.22], [-3.345, 4.087, 12.246], [-1.58, 6.442, 12.283], [-0.058, 1.651, 12.331], [-5.666, 4.067, 13.436], [-2.462, 1.806, 13.45], [-4.053, 6.349, 13.497], [-0.834, 4.054, 13.423], [-3.254, 4.085, 14.753], [-1.655, 6.322, 14.77], [-0.025, 1.838, 14.809], [1.562, 4.107, 14.73], [-4.067, 6.35, 16.101], [-0.847, 4.076, 15.989], [-5.656, 4.082, 16.014], [-2.442, 1.821, 16.016], [-1.672, 6.357, 17.286], [-3.262, 4.116, 17.297], [1.549, 4.047, 17.259], [-0.032, 1.791, 17.344], [-5.66, 4.125, 18.576], [-2.441, 1.854, 18.561], [-4.046, 6.349, 18.744], [-0.856, 4.088, 18.549]]}}], "notes_on_the_results": {"notes": ["in cell 2 the two interfaces together are rich in the semiconductor's anions, as the search could choose among a face's endings and add atoms; a real contact with fewer to draw on could have another barrier", "the search could add or remove atoms at the chemical potentials given, as if from a reservoir, and the interface energy includes what that gained; had the two crystals been their only source, with pure elements left over, the same cells would give 2.01 J/m², or less if those elements reacted in turn"]}, "run_times": ["structure search with the learned potential PET-MAD, 2 runs (116 to 158 atoms): 867 to 1,230 s each on 16 vCPUs (AMD EPYC).", "r²SCAN relaxation in our DFT code, 2 runs (116 to 158 atoms): 73 to 166 s each on 16 vCPUs (Intel Xeon).", "r²SCAN single point in our DFT code (158 atoms): 702 s on 16 vCPUs (AMD EPYC).", "r²SCAN single point in our DFT code (116 atoms): 146 s on 16 vCPUs (AMD EPYC)."]}